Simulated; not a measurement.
{"formula": "SrYScTe4", "space_group": "P2/m", "property": "surface energy and band edges", "of": {"face": "(1 0 0)", "termination": "half a plane of Sc, with Te at 1.56 Å beneath it as cut"}, "method": {"name": "r²SCAN+rVV10 on a slab, with HSE06 for the band edges that are marked so", "program": "dft", "known_error": "In our tests on ten faces, ionisation energies were on average 0.4 eV off in HSE06 and 0.8 in r²SCAN, and up to 1.1 and 1.7 too low (MgO), and seven faces' affinities 0.3 and 0.4 eV off on average, and up to 0.9 and 1.2; the surface energy is untested."}, "notes": ["The cut leaves half of one plane on each side, and a face that ends in a whole plane can have very different values.", "The cut breaks 8.7 Sc–Te (2.90 to 2.97 Å) bonds per nm², for the two new faces together.", "The slab is bare and stoichiometric. A learned potential (PET-OMat) chose its cut and starting positions, from which r²SCAN+rVV10 relaxed it, with its middle held. A reconstruction may have been missed.", "The remaining notes are on the crystal's structure and ground state.", "Without spin–orbit coupling, a narrow gap in r²SCAN+rVV10 of a compound of Sb, Te, Hg or Tl can be too wide as well as too narrow.", "With spin–orbit coupling a gap in r²SCAN+rVV10 is usually too narrow, so it needn't be nearer the real one than the gap without."], "structure": {"cell": {"a": 7.324, "b": 4.351, "c": 7.895, "beta": 107.87}, "sites": [["Sr", "1a", 0, 0, 0], ["Y", "1f", 0, 0.5, 0.5], ["Sc", "1g", 0.5, 0, 0.5], ["Te", "2m", 0.2576, 0, 0.729], ["Te", "2n", 0.2764, 0.5, 0.2731]], "relaxed_in": "r²SCAN+rVV10", "starting_structure": "a calculated one, made by putting other elements into a structure from the Materials Project or the Crystallography Open Database and relaxing it with the learned potential PET-OMat", "slab": {"atoms": 42, "thickness_A": 20.9, "surface_cell": {"a": 7.89, "b": 8.7, "gamma": 90.0}}}, "values": {"surface_energy_J_per_m2": 0.66, "ionisation_energy_eV": 4.09, "electron_affinity_eV": 3.47, "ionisation_energy_hse06_eV": 4.23, "electron_affinity_hse06_eV": 3.21, "gap_at_face_eV": 0.62, "tensile_surface_stress_averaged_over_directions_N_per_m": -0.5, "outer_atoms_move_out_from_slab_middle_A": {"Sc": -0.63}}, "ground_state": {"method": "r²SCAN+rVV10", "program": "dft", "energy_above_hull_meV_per_atom": 36, "magnetic_order": "none"}, "notes_on_the_results": {"notes": ["The values leave out spin–orbit coupling, which takes the crystal's gap from 0.62 to 0.36 eV, and can move both band edges."]}, "run_times": {"this_property": ["The learned potential PET-OMat, first guess at the structure, which DFT may not use (7 atoms): 8 s on 4 vCPUs (Intel Xeon).", "The learned potential PET-OMat, screening and relaxations of candidate slabs, 4 runs (at most 128 atoms): from 53 s (1 face) to 3.9 min (13 faces) on 16 vCPUs, summing to 7.0 min.", "r²SCAN+rVV10 relaxation in a fixed cell, 6 runs (cell with vacuum): from 23 s (28 atoms, 9 k-points, 5 steps) to 47 s (42 atoms, 12 k-points, 4 steps) on 16 vCPUs (AMD EPYC), summing to 3.2 min.", "r²SCAN+rVV10 single point, 14 runs: from 9 s (28 atoms, 4 k-points, cell with vacuum) to 60 s (28 atoms, 91 k-points, cell with vacuum) on 16 vCPUs, summing to 6.4 min.", "r²SCAN+rVV10 single point, 2 runs (7 atoms): 10 s (168 k-points) and 13 s (176 k-points) on 4 vCPUs (AMD EPYC).", "r²SCAN+rVV10 single point with band energies, 3 runs (42 atoms, 16 k-points, cell with vacuum): from 61 s (bands at 16 k-points) to 73 s (bands at 17 k-points) on 16 vCPUs (AMD EPYC), summing to 3.2 min.", "r²SCAN+rVV10 single point with band energies, 2 runs (7 atoms, bands at 1 k-point): 6 s (72 k-points) and 6 s (80 k-points) on 4 vCPUs (AMD EPYC).", "HSE06 single point with band energies (7 atoms, 72 k-points, bands at 1 k-point): 16 s on 16 vCPUs (AMD EPYC).", "HSE06 single point, 3 runs (28 atoms, cell with vacuum): from 51 s (4 k-points) to 2.6 min (6 k-points) on 16 vCPUs, summing to 5.0 min.", "Together these used 6.7 vCPU-hours.", "These runs were for 4 cuts of its faces together."]}}